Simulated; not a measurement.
{"formula": "Y3Co2In3", "space_group": "C2/m", "property": "magnetic ordering temperature, exchange couplings and magnons", "method": {"name": "r²SCAN linear response, with a classical Monte Carlo", "program": "The DFT code and UppASD 6.0.2"}, "notes": ["These values belong to the calculated collinear order, which may well not be the real one, and another order would have others.", "The spins are turned slightly, with all the electrons free to relax, and the energy is mapped on E = −Σ J e·e over pairs of unit vectors, so a positive J favours parallel spins.", "The Curie–Weiss temperature is much rougher than an ordering temperature, and can have the wrong sign where couplings compete.", "A coupling's neighbours are the number of such pairs that an atom of its first site has, on average.", "The remaining notes are on the crystal's structure and ground state.", "r²SCAN puts the magnetic metals Cr, Fe and Co too low in energy beside many of their compounds, so one that has been made can seem unstable, most of all where that element is among its competing phases.", "r²SCAN can give a metal moments that are too large, or that the real one lacks, and can choose the wrong order."], "caution": "Some of these results are doubtful; see the notes after them.", "structure": {"cell": {"a": 17.476, "b": 4.154, "c": 5.076, "beta": 98.75}, "sites": [["Y", "2a", 0, 0, 0], ["Y", "4i", 0.162, 0, 0.5717], ["Co", "4i", 0.2298, 0, 0.0808], ["In", "2d", 0, 0.5, 0.5], ["In", "4i", 0.3655, 0, 0.9283]], "relaxed_in": "r²SCAN", "starting_structure": "a calculated one from the Alexandria database"}, "values": {"neel_temperature_K": 193, "mean_field_temperature_K": 996, "curie_weiss_temperature_K": 960, "model_keeps_the_order": true, "magnon_bandwidth_meV": 906, "mean_spins_with_what_they_induce_μB": {"Co": 1.24}, "chief_couplings": [{"pair": "Co–Co", "distance_Å": 2.38, "neighbours": 2, "spins": "parallel", "J_meV": 137.9}, {"pair": "Co–Co", "distance_Å": 4.15, "neighbours": 2, "spins": "parallel", "J_meV": -7.6}, {"pair": "Co–Co", "distance_Å": 4.69, "neighbours": 2, "spins": "opposed", "J_meV": -3.8}, {"pair": "Co–Co", "distance_Å": 6.34, "neighbours": 2, "spins": "parallel", "J_meV": -7.0}, {"pair": "Co–Co", "distance_Å": 8.98, "neighbours": 2, "spins": "opposed", "J_meV": 1.6}, {"pair": "Co–Co", "distance_Å": 8.98, "neighbours": 4, "spins": "opposed", "J_meV": -1.5}]}, "ground_state": {"method": "r²SCAN", "program": "dft", "energy_above_hull_meV_per_atom": 92, "magnetic_order": "antiferromagnetic", "kind_of_order_is_decided_in_this_method": false}, "notes_on_the_results": {"notes": ["In this calculation it is a metal.", "All of one atom's couplings add up to: Co +257 meV. In such a sum each counts as positive where it favours this order. The model fades them out between 12 and 24 Å, and each sum is of the faded ones, though the chief couplings are given whole. In the model, parallel spins lie 4.6 meV per spin above this order, with the structure held.", "In the model this order is stable against every small turn, so no spiral, canting or other order lies lower.", "In one direction its order has next to no stiffness, since its layers or chains are hardly coupled or since couplings cancel, and a lone layer or chain of such spins never quite orders. So the Monte Carlo's figure is only an estimate: the temperature at which the order spreads across the finite sample that was simulated, or across one of its layers. Whether and where the real crystal orders would depend on its anisotropy and on quantum fluctuations, which are left out.", "The magnons are from linear spin-wave theory without anisotropy, and long waves travel at 12 km/s in the fastest direction. The long waves' speed in the slowest direction couldn't be settled. But the long waves depend too much on distant couplings for that to be given as a value. The higher magnons would be broadened by the electrons' spin flips.", "The response is on a k-mesh of 240 points, with a smearing of 0.1 eV.", "A metal's distant couplings converge slowly. In our test on 142 metals of up to 16 atoms, by the force theorem, a k-mesh 1.5 times as fine, with the couplings faded out by 36 Å, changed the mean-field temperature by a median 1%. It changed those stiffnesses and magnon speeds that we would give as values by a median 3%, and one in ten by over 14%, and it reversed the order's stability against small turns in 9 of the metals.", "The remaining notes are on the crystal's structure and ground state.", "The magnetic order is undecided, since the lowest states are too close to rank with confidence."]}, "run_times": {"this_property": ["r²SCAN single point (16 atoms, 60 k-points, spin-polarised, light settings): 12 s on 16 vCPUs (AMD EPYC).", "r²SCAN single point with exchange couplings (16 atoms, 240 k-points, spin-polarised): 23 min on 16 vCPUs (Intel Xeon).", "UppASD, classical Heisenberg Monte Carlo temperature scan with the model's ground state and spin waves (4 spins and 1,262 couplings per cell, supercells of some thousands of spins): 5.8 min on 2 vCPUs (AMD EPYC).", "Together these used 6.4 vCPU-hours."]}}